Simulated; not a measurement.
{"step": "SiHCl2* → SiCl2* + H*", "face": "MnP-type RhSi(011)", "about": "Part of a network of reactions for the thermal atomic layer deposition of RhSi on itself. The slab was cut from the crystal at rev-vdW-DF2's lattice (a = 5.570, b = 3.107, c = 6.393 Å), and is 7.0 Å thick, with its lowest 50% of atoms held and Si outermost. In rev-vdW-DF2 it had the lowest surface energy of 38 endings of 9 low-index faces that aren't polar, each in its smallest cell, at chemical potentials midway between those of the film's equilibria with its two neighbouring solids. In rev-vdW-DF2's tests of this slab with Cl, CO and an adatom, a finer k-mesh than the energies' moved an energy of adsorption by up to 0.02 eV (1.2%), and more held layers by 0.05 eV (3.8%), where the percentages are of those energies' mean size. The film is taken to be this form of the crystal, though it may grow in another, or be amorphous.", "method": "Plane-wave PAW DFT in our DFT code. rev-vdW-DF2 made the structures and vibrations, from starts that learned potentials proposed, and r²SCAN+rVV10, optB88-vdW and RPBE are single points on those structures. optB88-vdW is close kin to rev-vdW-DF2, so their agreement shows little, and RPBE has no dispersion, so it binds large fragments too weakly. A star marks what is adsorbed. Each fragment is alone in its cell on a clean face, where a film that grows is crowded and rough. Energies are electronic, with no zero-point energy unless they say so. The slab is Rh48Si48, with its lowest 48 atoms held, in a cell of 1.58 nm² by 22.5 Å, with a dipole correction. Its k-mesh is 2×2 shifted for structures and 2×2 shifted for energies, which are extrapolated from a Gaussian smearing of 0.2 eV. Each energy had a search for lower electronic states. rev-vdW-DF2's also tested for a magnet, and the other methods have spin only where it found one. Wavenumbers are with the slab held still, so by the reduced mass the stretch of a bond to one of its atoms is too low, by up to about half where that atom is much the lighter. Reactants and products are each at their lowest found, and apart, from runs that aren't among those timed here. Atoms count as bonded within 1.22 times the sum of their covalent radii plus 0.1 Å, and hollows of different stacking aren't told apart.", "search": "The learned potential PET-MAD began 18 scans and 40 guesses with the bonds half made, and refined the lowest, which it also tried at 24 other places. Another learned potential climbed from 32 copies of the lowest tops. DFT tried 3 of the lowest paths, and a lower one may exist. Moves between sites and conformers are taken to be faster than the step. One calculator jumped between all these structures, which is the likely cause of any warning on its trajectory's energy.", "known_errors": ["Against 15 barriers of small molecules on Ru, Rh, Ir and NiAl, derived from measurements (three are those of functionals that match molecular beams, one of them RPBE), the mean absolute error was 0.41 eV (46% of the mean size) in rev-vdW-DF2, 0.50 (55%) in r²SCAN+rVV10, 0.35 (39%) in optB88-vdW and 0.16 (18%) in RPBE. On average rev-vdW-DF2 put the 7 from the gas 0.56 eV (77%) too low, the 5 splittings on the surface 0.29 eV (31%) too low and the 3 recombinations 0.28 eV (22%) too high. In rev-vdW-DF2, 29 differences between them of over 0.2 eV (0.87 on average) were 58% off, and 86% had the right sign. So rev-vdW-DF2 missed our pass mark (0.2 eV and 25%, with differences under 50% off and 85% right in sign). RPBE met it. Trends between faces are barely tested. No measured case had a halogen, a precursor or a large ligand, or was on Mo or a silicide.", "A random 162 steps were searched again on PET-MAD alone, about three times as hard and from another seed. In rev-vdW-DF2 its top was over 0.1 eV lower (about 14% of a typical barrier) in 24, and that much higher in 11. Only 10 of the lower ones were converged saddles that lead to the products, and those were at most 0.5 eV lower.", "As a test of the program alone, VASP made r²SCAN+rVV10 single points on the same structures for 1099 steps of smaller fragments without spin. Its barriers differed from our DFT code's by a mean 0.004 eV (0.6% of their mean size), and by at most 0.03."], "outcome": "The top is a saddle that was converged on DFT's forces, with a negative curvature along its mode. DFT relaxations from its two sides gave the structures before and after it. Those could stop at 0.05 eV/Å, so either may be a shelf and no true minimum.", "top_above_the_reactants_eV": {"rev-vdW-DF2": 0.34, "r²SCAN+rVV10": 0.39, "optB88-vdW": 0.36, "RPBE": 0.33, "range": "0.06 eV, 17% of their mean size (0.05 eV without RPBE)"}, "reaction_energy_eV": {"rev-vdW-DF2": -0.15, "r²SCAN+rVV10": -0.17, "optB88-vdW": -0.2, "RPBE": -0.19, "range": "0.05 eV, 28% of their mean size (0.05 eV without RPBE)", "signs": "agree"}, "rates": {"about": "By transition-state theory, at kT/h over the highest in free energy of the top and the two sides, with no tunnelling, diffusion or count of equivalent paths. Where two fragments meet, a constant is per site, and is to be multiplied by both coverages. The adsorbate's atoms vibrate harmonically on a rigid slab, with imaginary modes and those under 50 cm⁻¹ raised to that, which understates the entropy of what is loosely bound.", "°C": [200, 300, 400], "forward": {"rev-vdW-DF2_zero_point_change_to_the_top_eV": -0.07, "rev-vdW-DF2_prefactor_over_the_top_at_300_°C_per_s": "1.4e+13", "log10_rate_constant_per_s": {"rev-vdW-DF2": [10.1, 10.7, 11.1], "r²SCAN+rVV10": [9.7, 10.3, 10.8], "optB88-vdW": [10.0, 10.6, 11.0], "RPBE": [10.3, 10.9, 11.3], "range": [0.6, 0.6, 0.5], "range_without_RPBE": [0.4, 0.4, 0.3]}}, "backward": {"rev-vdW-DF2_zero_point_change_to_the_top_eV": -0.07, "rev-vdW-DF2_prefactor_over_the_top_at_300_°C_per_s": "8.1e+12", "log10_rate_constant_per_s": {"rev-vdW-DF2": [8.3, 9.2, 9.8], "r²SCAN+rVV10": [7.7, 8.6, 9.3], "optB88-vdW": [7.6, 8.6, 9.3], "RPBE": [8.1, 9.0, 9.6], "range": [0.7, 0.6, 0.5], "range_without_RPBE": [0.7, 0.6, 0.5]}}}, "in_rev-vdW-DF2": {"apart": {"SiHCl2*": "Cl to 1 Si; Si to 2 Rh; H to 1 Rh", "SiCl2*": "Si to 2 Rh", "H*": "H to 1 Si"}, "along_the_path": {"before": {"eV_against_the_top_on_the_structures_mesh": -0.35, "parting_Si2–H3_Å": 1.61, "bonded": "Si to 2 Rh; H to 1 Rh; Cl to 1 Si"}, "top": {"eV_against_the_top_on_the_structures_mesh": 0.0, "parting_Si2–H3_Å": 2.4, "bonded": "Si to 2 Rh; H to 1 Rh"}, "after": {"eV_against_the_top_on_the_structures_mesh": -0.06, "parting_Si2–H3_Å": 2.65, "bonded": "Si to 2 Rh; H to 2 Rh"}}, "at_the_top": {"bonds_to_the_slab_Å": {"Si2–Rh(s)": [2.32, 2.35], "H3–Rh(s)": [1.68]}, "own_bonds_Å": {"Cl1–Si2": 2.08, "Si2–Cl4": 2.11}, "bader_charge_e": 0.2, "bader_charges_e": {"Cl1": -0.73, "Si2": 1.79, "H3": -0.14, "Cl4": -0.72}, "work_function_eV": {"clean": 4.84, "with_it": 4.95}, "d_band_centre_of_the_bonded_atoms_when_clean_eV": -2.06, "largest_move_of_a_slab_atom_Å": 0.28, "wavenumbers_cm-1": "375i 34 60 72 136 137 247 268 382 474 520 1577", "structure_Å": "Cl1 0.00 0.00 2.66; Si2 -1.03 -1.28 1.38; H3 -0.54 -3.57 0.87; Cl4 -2.42 -2.17 2.69; Rh(s) -1.87 -0.54 -0.65; Rh(s) 0.11 -2.51 -0.26"}}, "run_times": ["a search for a fragment's poses with the learned potential PET-MAD (100 atoms): 365 s on 16 vCPUs (Intel Xeon).", "a search for a step's saddles with the learned potential PET-MAD (100 atoms): 798 s on 16 vCPUs (AMD EPYC).", "rev-vdW-DF2 search for a saddle and its ends in our DFT code, with the learned potential PET-MAD choosing the steps, 2 runs (100 atoms): 751 to 2,000 s each on 16 vCPUs (AMD EPYC, Intel Xeon).", "rev-vdW-DF2 relaxation of a slab in our DFT code (96 atoms): 34 s on 16 vCPUs (AMD EPYC).", "rev-vdW-DF2 single point on a slab in our DFT code, with a search for lower electronic states, 3 runs (96 to 100 atoms): 20 to 224 s each on 16 vCPUs (AMD EPYC).", "r²SCAN+rVV10 single point on a slab in our DFT code, with a search for lower electronic states, 2 runs (96 to 100 atoms): 98 to 295 s each on 16 vCPUs (AMD EPYC, Intel Xeon).", "optB88-vdW single point on a slab in our DFT code, with a search for lower electronic states, 2 runs (96 to 100 atoms): 34 to 99 s each on 16 vCPUs (AMD EPYC, Intel Xeon).", "RPBE single point on a slab in our DFT code, with a search for lower electronic states, 2 runs (96 to 100 atoms): 19 to 22 s each on 16 vCPUs (AMD EPYC).", "searches for saddles and their ends with a learned potential, and not DFT (100 atoms): 7 s on one shared H100.", "rev-vdW-DF2 force constants of an adsorbate by finite differences in our DFT code (100 atoms): 1,374 s on 16 vCPUs (Intel Xeon)."]}